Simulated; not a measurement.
{"formula": "ScTiBe2Si2", "space_group": "P-3m1", "property": "relaxed structure and formation energy", "method": {"name": "r²SCAN", "program": "dft", "known_error": "On alloys and other crystals with few anions or none in our tests, it missed measured formation enthalpies by 0.05 eV per atom and volumes by 1.5% on average. Its competing phases and elements may have used any of our builds. Put on one zero, their energies agreed within 0.13 meV per atom in nine of ten, but about one magnetic run in fifty ended in another state."}, "notes": ["A learned potential took the relaxation's first steps, and DFT finished it. No distortion of lower symmetry was looked for, except any that an order of spins or orbitals brings, so the crystal may be unstable against one.", "The hull is built from a list of measured and predicted phases of these elements, in the same method. Most of those were relaxed by a learned potential and then loosely by DFT, which in a few left the potential's cell as it was.", "In our tests the cohesive energies of 22 transition metals missed by 0.4 eV per atom on average, and a compound carries its elements' errors in proportion.", "The states at the Fermi level are averaged over about 0.1 eV.", "Our list of phases has no other structure of this formula, so none was compared."], "values": {"formation_energy_eV_per_atom": -0.58, "energy_above_hull_meV_per_atom": 29, "cohesive_energy_eV_per_atom": 4.85, "band_gap_eV": 0.0, "states_at_fermi_level_per_eV_per_atom": 0.38, "unenhanced_sommerfeld_coefficient_mJ_per_K2_per_mol_of_atoms": 0.9, "density_g_per_cm3": 3.36, "volume_Å3_per_atom": 13.77, "magnetic_order": "none", "dimensions_of_bonding": 3, "is_polar": false, "nearest_neighbours_Å": {"Be–Si": 2.14, "Ti–Be": 2.65, "Sc–Si": 2.81}, "neighbours": {"Sc": "6 Si at 2.81 Å, 6 Be at 2.86 Å and 2 Ti at 3.48 Å", "Ti": "6 Be at 2.65 Å, 6 Si at 2.70 Å and 2 Sc at 3.48 Å", "Be": "3 Si at 2.14 Å, 3 Ti at 2.65 Å and 3 Sc at 2.86 Å", "Si": "3 Be at 2.14 Å, 3 Ti at 2.70 Å and 3 Sc at 2.81 Å"}, "shortest_distances_of_other_pairs_Å": {"Sc–Sc": 3.7, "Ti–Ti": 3.7, "Be–Be": 3.7, "Si–Si": 3.7}, "lowest_mixture_of_other_formulas": [{"formula": "ScBeSi", "space_group": "P6_3/mmc", "share_of_atoms": 0.5, "formation_energy_eV_per_atom": -0.63, "structure_is_from": "OQMD"}, {"formula": "TiBeSi", "space_group": "Pnma", "share_of_atoms": 0.5, "formation_energy_eV_per_atom": -0.589, "structure_is_from": "our own calculations"}], "energy_above_that_mixture_meV_per_atom": 29}, "structure": {"cell": {"a": 3.702, "c": 6.961}, "sites": [["Sc", "1a", 0, 0, 0], ["Ti", "1b", 0, 0, 0.5], ["Be", "2d", "1/3", "2/3", 0.2739], ["Si", "2d", "1/3", "2/3", 0.7381]], "relaxed_in": "r²SCAN", "before_relaxation": {"source": "a calculated one from the Open Quantum Materials Database", "space_group": "P-3m1", "cell": {"a": 3.717, "c": 6.907}, "sites": [["Sc", "1a", 0, 0, 0], ["Ti", "1b", 0, 0, 0.5], ["Be", "2d", "1/3", "2/3", 0.2741], ["Si", "2d", "1/3", "2/3", 0.7383]]}}, "notes_on_the_results": {"notes": ["The formation energy is relative to hcp Sc (ferromagnetic in r²SCAN, unlike the real metal; the moments lower that metal by about 40 meV per Sc atom), ω-Ti (lower in r²SCAN than its usual form), hcp Be and diamond Si.", "No lower state came from starting with parallel or opposed spins."]}, "run_times": {"relaxation_and_ground_state": ["The learned potential PET-MAD, first guess at the structure, which DFT may not use (6 atoms): 15 s on 4 vCPUs (Intel Xeon).", "r²SCAN single point, 9 runs: from 6 s (6 atoms, 450 k-points, light settings) to 14 s (12 atoms, 225 k-points, spin-polarised, light settings) on 4 vCPUs (Intel Xeon), summing to 76 s.", "r²SCAN single point, 2 runs (12 atoms, spin-polarised, light settings): 8 s (288 k-points) and 29 s (250 k-points) on 16 vCPUs (Intel Xeon).", "r²SCAN relaxation (6 atoms, 576 k-points, 5 steps): 9 s on 4 vCPUs (Intel Xeon).", "r²SCAN relaxation (6 atoms, 1,183 k-points, 5 steps): 6 s on 16 vCPUs (Intel Xeon).", "r²SCAN single point with band energies (6 atoms, 648 k-points, bands at 296 k-points): 11 s on 4 vCPUs (Intel Xeon).", "Together these used 19 vCPU-minutes."]}}